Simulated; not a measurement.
{"formula": "Sc3Sn", "space_group": "Pmmn", "property": "Mössbauer parameters", "of": {"nucleus": "119Sn"}, "method": {"name": "r²SCAN", "program": "dft", "known_error": "In our tests its isomer shifts missed 27 measured ones by 0.12 mm/s on average, and its splittings were typically a quarter off, and too large for tin(II)."}, "notes": ["The parameters are for atoms at rest. Velocities are for the γ ray of 23.87 keV. The splitting has the sign of eQVzz, for the excited level's tabulated quadrupole moment Q of −132 mb (Stone, IAEA, INDC(NDS)-0833, 2021).", "The hyperfine field rests on the calculated magnetic order, leaves out its orbital and dipolar parts, and isn't given as a value. At Sb in Pd₂MnSb it was 15% too large (Phys. Rev. C 13, OSTI 7362589).", "The isomer shift is against CaSnO₃ or SnO₂, from the density at the nucleus by a straight line that is fitted to the measured shifts of 27 sites. How well it ranks similar crystals hasn't been tested.", "Spin–orbit coupling is left out, which can move the gradients at and beside Sn. In our tests it moved some heavy elements' by next to nothing, and Bi's in Bi₂Se₃ by over half.", "The gradients are those of the magnetic state, whose order, uneven filling of the orbitals or slight distortion can give a site a gradient or an asymmetry that the structure's symmetry forbids.", "The remaining notes are on the crystal's structure and ground state.", "r²SCAN can give a metal moments that are too large, or that the real one lacks, and can choose the wrong order."], "caution": "The crystal's structure or ground state is in some doubt; see the notes after the results.", "values": {"sites": {"Sn": {"isomer_shift_mm_per_s": 1.61, "quadrupole_splitting_mm_per_s": -0.4, "Vzz_1e21_V_per_m2": 4.59, "asymmetry": 0.59, "Vzz_axis": "along c", "contact_hyperfine_field_T": null}}}, "structure": {"origin_choice": 2, "cell": {"a": 5.163, "b": 6.147, "c": 5.74}, "sites": [["Sc", "2a", 0.25, 0.25, 0.134], ["Sc", "4e", 0.25, 0.0038, 0.6458], ["Sn", "2b", 0.25, 0.75, 0.1608]], "relaxed_in": "r²SCAN", "starting_structure": "a calculated one from the Open Quantum Materials Database"}, "ground_state": {"method": "r²SCAN", "program": "dft", "energy_above_hull_meV_per_atom": 23, "magnetic_order": "antiferromagnetic"}, "notes_on_the_results": {"notes": ["At Sn the calculation gives a contact hyperfine field of size 20.1 T.", "By Löwdin's projections, Sn's valence shell holds 1.41 s and 3.51 p electrons, of which the p orbital along the axis of Vzz holds 1.15 electrons, and the two across it 1.18 each on average. These counts move charge from anions to cations, so they compare only between sites with like neighbours, and to about 0.03 electron. In our tests an imbalance of under 0.2 electron followed the gradient poorly. In a few test crystals an s electron was worth about +3.6 mm/s of shift, and a p electron −0.4.", "The remaining notes are on the crystal's structure and ground state.", "The crystal lies 23 meV per atom above another structure of this formula, one from the Materials Project in space group P6_3/mmc."]}, "run_times": {"this_property": ["r²SCAN single point with electric field gradients, 2 runs (16 atoms, spin-polarised): 26 s (252 k-points) and 45 s (504 k-points) on 16 vCPUs (AMD EPYC).", "r²SCAN single point (16 atoms, 252 k-points, spin-polarised): 27 s on 16 vCPUs (AMD EPYC).", "Together these used 26 vCPU-minutes."]}}